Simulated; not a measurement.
{"formula": "Ba2ZnAsP", "space_group": "Pmmn", "property": "refractive index and optical absorption", "method": {"name": "r²SCAN+rVV10 by independent particles, moved to HSE06's gap, without excitons, local fields, phonons or spin–orbit coupling", "program": "dft", "known_error": "In our tests on 54 crystals with direct gaps over 1.2 eV, it missed the refractive index measured below the gap by 3% on average, while Abbe numbers were about a quarter too high, and absorption near the edge was often only half the measured."}, "caution": "Some of these results are doubtful; see the notes after them.", "structure": {"origin_choice": 2, "cell": {"a": 4.303, "b": 8.47, "c": 8.092}, "sites": [["Ba", "4e", 0.25, 0.0188, 0.2283], ["Zn", "2a", 0.25, 0.25, 0.5916], ["As", "2a", 0.25, 0.25, 0.8921], ["P", "2b", 0.25, 0.75, 0.5544]], "relaxed_in": "r²SCAN+rVV10", "starting_structure": "a calculated one from the Alexandria database"}, "values": {"refractive_index_at_long_wavelengths": 3.04, "electronic_permittivity": 9.23, "refractive_index_at_589_nm": 3.57, "refractive_index_at_589_nm_by_polarisation": {"along a": 3.5, "along b": 3.78, "along c": 3.43}, "birefringence_at_long_wavelengths": 0.38, "birefringence_at_589_nm": 0.349, "abbe_number": null, "onset_of_direct_absorption_at_1_per_μm_eV": 1.11, "onset_above_band_gap_eV": 0.48, "onset_of_direct_absorption_at_10_per_μm_eV": 1.9, "direct_absorption_at_589_nm_per_μm": 13, "efficiency_of_an_ideal_solar_cell_0.5_μm_thick_by_direct_absorption_percent": 14.2}, "ground_state": {"method": "r²SCAN+rVV10", "program": "dft", "energy_above_hull_meV_per_atom": 33, "magnetic_order": "none"}, "notes_on_the_results": {"notes": ["Every transition is moved up by 0.33 eV, which makes the least direct gap 0.70 eV, as in HSE06. The band gap in HSE06 is 0.63 eV, and without phonons nothing is absorbed between the two.", "The transition across r²SCAN+rVV10's least direct gap, at Γ, is forbidden or nearly so: its Kane energy 2|p|²/m is under 0.01 eV. The first transition at that point whose mean Kane energy is 1 eV or more lies 1.15 eV higher.", "Direct absorption that is under 1 per μm, but can still matter in a thick piece, begins at the least direct gap of 0.70 eV.", "Some polarisation reaches 1 per μm at 1.06 eV, and at 1.70 eV all of them do, a spread of 0.65 eV. By axis, it is first reached at 1.06 eV along a, 1.40 eV along b and 1.70 eV along c.", "Up to 8 eV, the mean ε₂, smoothed, has peaks of 10 at 2.9 eV and 9.0 at 4.5 eV.", "Light of 589 nm lies above the direct gap, so the index there is the real part of a complex one, which we haven't tested and which can change fast with the wavelength. The mean index rises by 0.1113 from 656 to 486 nm, for an Abbe number of 23.1, which doesn't count, since the crystal absorbs at or near those wavelengths.", "Sunlight (AM1.5G) offers 61.4 mA/cm² above the band gap of 0.63 eV, of which a film 500 nm thick on a mirror, with no reflection at its front, absorbs 44.3 by direct transitions. With only the radiative loss of a perfect absorber with that gap, a film's efficiency would be 14.2%.", "The onsets share the error of HSE06's gap. In our tests on 27 semiconductors to which it gave under 1 eV, HSE06 missed the measured gap by 0.2 eV on average.", "The remaining notes are on the crystal's structure and ground state.", "In r²SCAN+rVV10, a gap as narrow as this crystal's is often half the real one, or less."]}, "run_times": {"this_property": ["HSE06 single point with band energies, 2 runs (10 atoms, 72 k-points): 32 s (bands at 5 k-points) and 39 s (bands at 4 k-points) on 16 vCPUs (AMD EPYC).", "r²SCAN+rVV10 single point with independent-particle optics, 2 runs (10 atoms, 108 k-points): 36 s (1 k-point for the optics, 34 empty bands) and 10 min (73 empty bands) on 4 vCPUs (AMD EPYC).", "Together these used 63 vCPU-minutes."]}}